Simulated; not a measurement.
{"formula": "Fe2Rh5Ir2", "space_group": "P-1", "property": "relaxed structure and formation energy", "method": {"name": "r²SCAN", "program": "dft", "known_error": "On magnetic metals in our tests, it missed measured formation enthalpies by 0.08 eV per atom and volumes by 2% on average. Its competing phases and elements may have used any of our builds. Put on one zero, their energies agreed within 0.13 meV per atom in nine of ten, but about one magnetic run in fifty ended in another state."}, "notes": ["A learned potential took the relaxation's first steps, and DFT finished it. No distortion of lower symmetry was looked for, except any that an order of spins or orbitals brings, so the crystal may be unstable against one.", "The values with spin–orbit coupling rest on a further run, with no atom moved and the spins started along c. All the others leave it out.", "The hull is built from a list of measured and predicted phases of these elements, in the same method. Most of those were relaxed by a learned potential and then loosely by DFT, which in a few left the potential's cell as it was.", "In our tests the cohesive energies of 22 transition metals missed by 0.4 eV per atom on average, and a compound carries its elements' errors in proportion.", "The states at the Fermi level are averaged over about 0.1 eV.", "A label such as Rh1 counts that element's sites, in the structure's order.", "The formation energy is relative to ferromagnetic bcc Fe, fcc Rh and fcc Ir.", "Our list of phases has no other structure of this formula, so none was compared.", "r²SCAN puts the magnetic metals Cr, Fe and Co too low in energy beside many of their compounds, so one that has been made can seem unstable, most of all where that element is among its competing phases. In our tests, the formation energies of CoSb, Co₂P, Zr₂Co, HfCo₂, FeGe, FeSi and Cr₃Si lay about 0.1 to 0.2 eV per atom above measured ones, but those of Pt's alloys with Cr or Fe (CrPt₃, FePt, FePt₃ and Fe₃Pt) lay about as far below.", "r²SCAN can give a metal moments that are too large, or that the real one lacks, and can choose the wrong order."], "structure": {"cell": {"a": 4.627, "b": 4.63, "c": 6.013, "alpha": 74.96, "beta": 82.37, "gamma": 80.77}, "sites": [["Fe", "2i", 0.3289, 0.6689, 0.3306], ["Rh", "1a", 0, 0, 0], ["Rh", "2i", 0.1156, 0.5538, 0.7704], ["Rh", "2i", 0.4448, 0.2225, 0.1141], ["Ir", "2i", 0.2268, 0.1119, 0.5558]], "relaxed_in": "r²SCAN", "before_relaxation": {"source": "a calculated one from the Alexandria database", "space_group": "P-1", "cell": {"a": 4.654, "b": 4.66, "c": 6.045, "alpha": 75.16, "beta": 82.24, "gamma": 80.79}, "sites": [["Fe", "2i", 0.3305, 0.6682, 0.3349], ["Rh", "1a", 0, 0, 0], ["Rh", "2i", 0.1143, 0.5531, 0.7702], ["Rh", "2i", 0.445, 0.222, 0.1133], ["Ir", "2i", 0.2256, 0.1121, 0.5545]]}}, "values": {"formation_energy_eV_per_atom": -0.056, "energy_above_hull_meV_per_atom": 65, "cohesive_energy_eV_per_atom": 5.7, "band_gap_eV": 0.0, "states_at_fermi_level_per_eV_per_atom": 1.05, "unenhanced_sommerfeld_coefficient_mJ_per_K2_per_mol_of_atoms": 2.48, "density_g_per_cm3": 13.73, "volume_Å3_per_atom": 13.58, "magnetic_order": "antiferromagnetic", "kind_of_order_is_decided_in_this_method": true, "net_moment_μB_per_formula_unit": 0.0, "formation_energy_with_spin_orbit_eV_per_atom": -0.062, "band_gap_with_spin_orbit_eV": 0.0, "states_at_fermi_level_with_spin_orbit_per_eV_per_atom": 1.05, "dimensions_of_bonding": 3, "is_polar": false, "nearest_neighbours_Å": {"Fe–Rh": 2.64, "Rh–Ir": 2.64}, "neighbours": {"Fe": "7 Rh at 2.64 to 2.69 Å, 4 Ir (2 at 2.67, 1 at 2.68 and 1 at 2.69 Å) and 1 Fe at 2.74 Å [cuboctahedron]", "Rh1": "2 Fe at 2.66 Å, 8 Rh (6 at 2.68 and 2 at 2.72 Å) and 2 Ir at 2.69 Å [cuboctahedron]", "Rh2": "3 Ir (1 at 2.64, 1 at 2.67 and 1 at 2.69 Å), 3 Fe (1 at 2.64, 1 at 2.65 and 1 at 2.66 Å) and 6 Rh at 2.67 to 2.77 Å [cuboctahedron]", "Rh3": "3 Fe (1 at 2.66, 1 at 2.67 and 1 at 2.69 Å), 2 Ir at 2.66 Å and 7 Rh at 2.67 to 2.72 Å [cuboctahedron]", "Ir": "6 Rh at 2.64 to 2.69 Å, 2 Ir at 2.64 and 2.71 Å and 4 Fe (2 at 2.67, 1 at 2.68 and 1 at 2.69 Å) [cuboctahedron]"}, "lowest_mixture_of_other_formulas": [{"formula": "FeRh6Ir", "space_group": "Fm-3m", "share_of_atoms": 0.395, "formation_energy_eV_per_atom": -0.083, "structure_is_by_analogy": true}, {"formula": "FeRh", "space_group": "Pm-3m", "share_of_atoms": 0.346, "formation_energy_eV_per_atom": -0.235, "structure_is_from": "the Materials Project"}, {"formula": "RhIr2", "space_group": "Immm", "share_of_atoms": 0.259, "formation_energy_eV_per_atom": -0.027, "structure_is_from": "Alexandria"}], "energy_above_that_mixture_meV_per_atom": 65}, "run_times": {"relaxation_and_ground_state": ["The learned potential PET-OMat, first guess at the structure, which DFT may not use (9 atoms): 10 s on 4 vCPUs (AMD EPYC).", "r²SCAN single point, 2 runs (9 atoms): 16 s (80 k-points, spin-polarised) and 22 s (280 k-points, light settings) on 4 vCPUs (AMD EPYC).", "r²SCAN single point, 24 runs (spin-polarised): from 10 s (9 atoms, 280 k-points, light settings) to 80 s (18 atoms, 432 k-points) on 16 vCPUs (AMD EPYC), summing to 11 min.", "r²SCAN relaxation, 3 runs (spin-polarised): from 33 s (9 atoms, 320 k-points, 6 steps) to 63 s (18 atoms, 168 k-points, 5 steps) on 16 vCPUs (AMD EPYC), summing to 2.5 min.", "r²SCAN single point with band energies, 2 runs (18 atoms, 432 k-points, bands at 227 k-points, spin-polarised): 91 s to 1.7 min each on 16 vCPUs (AMD EPYC).", "r²SCAN single point with density of states (18 atoms, 84 k-points, 672-point k-mesh for the density of states, spin-polarised): 63 s on 16 vCPUs (AMD EPYC).", "r²SCAN+SOC single point with density of states (18 atoms, 84 k-points, 672-point k-mesh for the density of states): 3.3 min on 16 vCPUs (AMD EPYC).", "Together these used 5.6 vCPU-hours."]}}